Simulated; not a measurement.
{"formula": "SrBi2O6", "space_group": "P-31m", "property": "relaxed structure and ground state", "method": {"name": "optB88-vdW", "program": "VASP 6.6.1", "in_general": "The crystal is relaxed with density functional theory in VASP, a plane-wave PAW code, using optB88-vdW, a nonlocal van der Waals functional, with spin. DFT starts from a learned potential's guess (PET-MAD or PET-OMat) where that lies near the starting structure, and from the starting structure too where the guess goes far. A few collinear magnetic orders are tried wherever a moment survives, and the relaxation keeps the starting symmetry unless such an order lowers it. All this is at 0 K, for perfectly ordered crystals, without zero-point energy, spin–orbit coupling or a Hubbard U. VASP gives the energies, forces and stresses, and our own optimiser moves the atoms and the cell, with the stress corrected for the finite cutoff."}, "structure": {"cell": {"a": 5.644, "c": 5.323}, "sites": [["Sr", "1a", 0, 0, 0], ["Bi", "2d", "1/3", "2/3", 0.5], ["O", "6k", 0.3697, 0, 0.2775]], "relaxed_in": "optB88-vdW", "starting_structure": "a measured one from the Crystallography Open Database", "before_relaxation": {"space_group": "P-31m", "cell": {"a": 5.541, "c": 5.34}, "sites": [["Sr", "1a", 0, 0, 0], ["Bi", "2d", "1/3", "2/3", 0.5], ["O", "6k", 0.3722, 0, 0.2764]]}}, "values": {"volume_Å3_per_atom": 16.31, "density_g_per_cm3": 6.8, "formation_energy_eV_per_atom": -1.539, "band_gap_eV": 1.08, "least_direct_gap_eV": 1.37, "magnetic_order": "none"}, "measured": ["Measured at an unlisted temperature: a = 5.541 Å and c = 5.340 Å (Kumada et al., Journal of Asian Ceramic Societies 2, 150, 2014; COD 1544910). The relaxed volume is 3.4% larger. In the measured cell, the relaxed fractional coordinates put every atom within 0.02 Å of its measured place."], "notes_on_the_results": {"notes": ["Relaxed SrBi₂O₆: space group P-31m, 9 atoms in the primitive cell, 16.31 Å³ per atom, 6.80 g/cm³", "Neighbours: Sr has 6 O at 2.56 Å [SrO₆ octahedron]. Bi has 6 O at 2.14 Å [BiO₆ octahedron, angles 81 to 95°]. O has 2 Bi at 2.14 Å (99° apart) and 1 Sr at 2.56 Å. The shortest Bi–Bi distance is 3.26 Å.", "Formation energy: −1.539 eV per atom, from fcc Sr (space group Fm-3m), rhombohedral Bi (space group R-3m) and O₂ molecules.", "Magnetism: no moments survive from a start with parallel spins.", "Band gap (optB88-vdW): 1.08 eV, indirect, from a point near k = (0.34, 0.33, 0.25) to Γ. The least direct gap is 1.37 eV, at Γ. Here k is in the reciprocal axes of the conventional cell."]}, "run_times": {"this_calculation": ["VASP, optB88-vdW single point, 2 runs (9 atoms): 54 s (150 k-points) and 82 s (4×4×4 k-mesh, spin-polarised, light settings) on 16 vCPUs (AMD EPYC).", "The learned potential PET-OMat, finite-difference Hessian to precondition DFT's relaxation (9 atoms): 11 s on 4 vCPUs (AMD EPYC).", "VASP, optB88-vdW relaxation (9 atoms, 4×4×4 k-mesh, 4 steps): 87 s on 16 vCPUs (AMD EPYC).", "VASP, optB88-vdW single point with band energies (9 atoms, 80 k-points, bands at 81 k-points): 70 s on 16 vCPUs (AMD EPYC).", "Together these used 79 vCPU-minutes."]}}